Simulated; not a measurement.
{"formula": "RbH2Cl3", "space_group": "C2/c", "property": "spin–orbit splittings at the band edges", "method": {"name": "r²SCAN with spin–orbit coupling", "program": "dft", "known_error": "In our tests on 11 semiconductors with no atom heavier than tellurium, r²SCAN's split-off energies were typically 5% under the measured ones (in Carrier and Wei, arXiv:cond-mat/0403409), while its gaps are usually too narrow, and its spin splittings have had only one test against measurement (Sakano et al., arXiv:1205.3005)."}, "notes": ["The bands, and so the gap, were made self-consistent with spin–orbit coupling, with no atom moved.", "The crystal has an inversion, which with time reversal keeps every level twofold, so no band's spins are split.", "Coordinates of k are in the reciprocal axes of the conventional cell.", "The remaining notes are on the crystal's structure and ground state.", "The gap of a halide in r²SCAN is typically 25 to 35% too narrow, by our tests."], "structure": {"cell": {"a": 11.002, "b": 8.003, "c": 7.123, "beta": 112.91}, "sites": [["Rb", "4e", 0, 0.2308, 0.25], ["H", "8f", 0.1206, 0.332, 0.7286], ["Cl", "4e", 0, 0.8214, 0.25], ["Cl", "8f", 0.1972, 0.4456, 0.6803]], "relaxed_in": "r²SCAN", "starting_structure": "a guess, made by putting other elements into another crystal's structure, and relaxing or resizing it with learned potentials"}, "values": {"r²SCAN_gap_without_the_coupling_eV": 6.2, "r²SCAN_gap_with_the_coupling_eV": 6.19, "valence_top_at": "near k = (0, 0.08, 0)", "conduction_bottom_at": "Γ", "valence_spin_splitting_meV": 0, "valence_spin_splitting_coefficient_α_eV_Å": 0, "conduction_spin_splitting_meV": 0, "conduction_spin_splitting_coefficient_α_eV_Å": 0}, "ground_state": {"method": "r²SCAN", "program": "dft", "energy_above_hull_meV_per_atom": 2, "magnetic_order": "none"}, "notes_on_the_results": {"notes": ["Without the coupling, neither edge is a threefold level that lies clear of the other bands, so no split-off energy is given."]}, "run_times": {"this_property": ["r²SCAN+SOC single point with band energies (12 atoms, 36 k-points, with a search for the band edges over many further k-points): 10 s on 16 vCPUs (AMD EPYC)."]}}